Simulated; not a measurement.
{"formula": "Y4NiSe2S", "space_group": "P2/m", "property": "electric field gradients and quadrupole couplings", "method": {"name": "r²SCAN", "program": "our DFT code", "known_error": "In our tests on 74 crystals, none a known magnet or with a U, 83 quadrupole couplings lay typically 10% from the measured ones, but small ones can be far off, and in four salts with nearly degenerate d orbitals Fe's Mössbauer splittings were mostly 1.6 to 3 times too large."}, "notes": ["The gradients are for atoms at rest. Vzz is the tensor's principal value of largest size. A coupling is the size of eQVzz/h, for the isotope's tabulated quadrupole moment Q (Stone, IAEA, INDC(NDS)-0833, 2021). A site's number counts its element's sites in the structure's order.", "The gradient at Ni is less sure than the known error says. In our repeats of gradients over 0.3 × 10²¹ V/m² that passed our other checks, our DFT code's and VASP's sizes differed by over a quarter at 17 of 48 sites of Ni and 12 of 44 of Ir, against 4% of all others.", "The gradients are those of the magnetic state, whose order, uneven filling of the orbitals or slight distortion can give a site a gradient or an asymmetry that the structure's symmetry forbids. Where it makes a site's atoms differ, the largest is given. An NQR line leaves out the hyperfine field of that order, which would split it."], "caution": "Some of these results are doubtful; see the notes after them.", "values": {"sites": {"Y1": {"Vzz_1e21_V_per_m2": -3.41, "asymmetry": 0.46}, "Y2": {"Vzz_1e21_V_per_m2": -1.73, "asymmetry": 0.93}, "Ni": {"Vzz_1e21_V_per_m2": -4.55, "asymmetry": 0.72, "isotope": "61Ni", "quadrupole_coupling_size_MHz": 17.8, "highest_NQR_line_MHz": 9.66}, "Se1": {"Vzz_1e21_V_per_m2": 2.71, "asymmetry": 0.2}, "Se2": {"Vzz_1e21_V_per_m2": 3.25, "asymmetry": 0.54}, "S": {"Vzz_1e21_V_per_m2": -1.01, "asymmetry": 0.78, "Vzz_axis": "at 72° to its shortest bond (to Y)", "isotope": "33S", "quadrupole_coupling_size_MHz": 1.69, "highest_NQR_line_MHz": 0.929}}}, "structure": {"cell": {"a": 7.027, "b": 3.914, "c": 7.078, "beta": 108.77}, "sites": [["Y", "2m", 0.2485, 0, 0.7695], ["Y", "2n", 0.2309, 0.5, 0.2238], ["Ni", "1a", 0, 0, 0], ["Se", "1f", 0, 0.5, 0.5], ["Se", "1g", 0.5, 0, 0.5], ["S", "1e", 0.5, 0.5, 0]], "relaxed_in": "r²SCAN", "starting_structure": "a calculated one from the Alexandria database"}, "ground_state": {"method": "r²SCAN", "program": "our DFT code", "energy_above_hull_meV_per_atom": 38, "magnetic_order": "antiferromagnetic", "kind_of_order_is_decided_in_this_method": false}, "notes_on_the_results": {"notes": ["By Löwdin's projections, S's p orbital along the axis of Vzz holds 1.58 electrons, and the two across it 1.59 each on average. These counts move charge from anions to cations, so they compare only between sites with like neighbours, and to about 0.03 electron. In our tests an imbalance of under 0.2 electron followed the gradient poorly.", "At Y1, Y2, Ni, Se1 and Se2, a coarser mesh of k-points may change the gradient by up to a quarter, or by 0.04 × 10²¹ V/m² where it is small.", "Where the asymmetry is near 1, Vzz's sign and axis say little.", "The remaining notes are on the crystal's structure and ground state.", "The magnetic order is undecided, since the lowest states are too close to rank with confidence. Only some starts reach its moments, and DFT often gives such a metal moments that the real one lacks, so this one's may not be real."]}, "run_times": {"this_property": ["Our DFT code, r²SCAN single point with electric field gradients, 2 runs (16 atoms, spin-polarised): 60 s (240 k-points) and 2.4 min (512 k-points) on 16 vCPUs (AMD EPYC).", "Our DFT code, r²SCAN single point (16 atoms, 240 k-points, spin-polarised): 89 s on 16 vCPUs (AMD EPYC).", "Together these used 78 vCPU-minutes."]}}